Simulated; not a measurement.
{"formula": "Ba5Ru2O9(O2)", "space_group": "C2/c", "property": "orbital make-up of the electronic states", "method": {"name": "r²SCAN, with Löwdin's projections of the states", "program": "our DFT code", "known_error": "In our tests on 61 crystals, our DFT code and VASP agreed within 0.05 eV on a centre and 1 point on a share nine times in ten, but another choice of orbitals often changes a share by 10 to 60% of itself, and typically moves a centre by 0.1 eV, or by 0.3 for an early metal's d and 0.7 for a metal's p."}, "notes": ["Our DFT code projects the states on free atoms' orbitals, made orthogonal by Löwdin's method, and our own script averages over energy, so counts and shares are approximate.", "A shell's centre is the mean energy of the middle 80% of its filled states, over all its element's atoms, and its marks are the means around their 10% and 90% points. Its count includes its share of the bonds, so a formally empty shell has one too.", "What a shell has below the lowest energy that is counted, as in the 2s bands of N, O and F, is left out, so its count can be short.", "Energies are from the valence-band top, and states are counted down to −12 eV, or −17 for Ba 5p. A shell may have gaps between its marks, so its centre is a mean and needn't be a level. Weight in a distant band can pull a mark far out, and the centre too.", "The shares of the highest filled and the lowest empty state are means over any states that are degenerate with them. Those within 0.3 eV can differ, since a flatter band nearby can outweigh that state.", "The rest of the states lies in shells that aren't named, such as most elements' outer s, or in no orbital, as between the atoms. Most metals' empty p shells aren't projected on, so their neighbours' counts and shares take in part of that weight.", "The empty d shell of Ba is projected on for the shares, and not for the counts.", "The d shell of Ba is wide enough to take in part of the neighbours' states, so its weight in the filled states can be too high.", "These states are calculated without spin–orbit coupling, which would split Ba 5p.", "The remaining notes are on the crystal's structure and ground state.", "r²SCAN can choose the wrong magnetic order, or give one to a crystal that really has none."], "caution": "The crystal's structure or ground state is in some doubt; see the notes after the results.", "values": {"filled_shells": {"Ba 5p": {"electrons_per_atom": 5.9, "centre_eV": -11.41, "lower_mark_eV": -12.1, "upper_mark_eV": -10.1}, "Ru 4d": {"electrons_per_atom": 5.6, "centre_eV": -4.12, "lower_mark_eV": -5.7, "upper_mark_eV": -0.2}, "O 2p": {"electrons_per_atom": 5.0, "centre_eV": -2.74, "lower_mark_eV": -5.3, "upper_mark_eV": -0.7}}, "shares_within_0.3_eV_of_the_valence_band_top_percent": {"O 2p": 61, "Ru 4d": 32, "Ba 5d": 3, "the rest": 3}, "shares_within_0.3_eV_of_the_conduction_band_bottom_percent": {"Ru 4d": 60, "O 2p": 31, "Ba 5d": 6, "the rest": 3}, "shares_of_the_highest_filled_state_percent": {"O 2p": 61, "Ru 4d": 35, "Ba 5d": 2, "the rest": 2}, "shares_of_the_lowest_empty_state_percent": {"Ru 4d": 61, "O 2p": 27, "Ba 5d": 8, "the rest": 4}}, "structure": {"cell": {"a": 5.982, "b": 10.311, "c": 18.093, "beta": 91}, "sites": [["Ba", "4e", 0, 0.1645, 0.25], ["Ba", "8f", -0.001, 0.4995, 0.3613], ["Ba", "8f", 0.0061, 0.165, 0.4833], ["Ru", "8f", 0.0051, 0.1677, 0.6739], ["O", "4e", 0, 0.6837, 0.25], ["O", "8f", 0.0091, 0.011, 0.6206], ["O", "8f", 0.1073, 0.4637, 0.5001], ["O", "8f", 0.2209, 0.2435, 0.8872], ["O", "8f", 0.2214, 0.0955, 0.7526], ["O", "8f", 0.2413, 0.2445, 0.6219]], "relaxed_in": "r²SCAN", "starting_structure": "a calculated one from the Alexandria database"}, "ground_state": {"method": "r²SCAN", "program": "our DFT code", "energy_above_hull_meV_per_atom": 0, "magnetic_order": "antiferromagnetic"}, "notes_on_the_results": {"notes": ["The highest energy at which Ba 5p holds most of the states is −10.70 eV, and the next band begins 4.75 eV above that.", "The remaining notes are on the crystal's structure and ground state.", "Against the structure on which the magnetic orders were first compared, the lowest one's relaxation strains the crystal by up to 1.6% and shifts atoms by up to 0.11 Å.", "Without a U, the gap in r²SCAN of a compound with moments on an open d shell can be several times too narrow.", "The ground state leaves out spin–orbit coupling, which is strong on Ru, and can change or remove the moments, and with them the order and any gap."]}, "run_times": {"this_property": ["Our DFT code, r²SCAN single point with density of states, 2 runs (72 atoms, 45 k-points, 180-point k-mesh for the density of states, spin-polarised): 18 to 20 min each on 16 vCPUs (AMD EPYC).", "Of these, the runs added for the analysis of the shells (methods run: r²SCAN) used 5.3 vCPU-hours.", "Of these, the runs added for the analysis of the band edges (methods run: r²SCAN) used 4.8 vCPU-hours.", "A calculation may also rest on runs that weren't added for it."]}}